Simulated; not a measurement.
{"formula": "K2MnPu2Se6", "space_group": "C2/m", "property": "magnetic ground state among collinear orders", "method": {"name": "r²SCAN+rVV10", "program": "dft", "known_error": "On compounds of Ce, Yb and the actinides in our tests, it told rightly whether a magnet has a net moment or is an antiferromagnet in 29 of 41, and gave moments to 30 of 43 that have no magnetic order."}, "notes": ["The moments are spins alone, and a site's is that within a sphere whose radius is about 0.4 of its atom's shortest bond.", "A label such as Se1 counts that element's sites, in the structure's order.", "A partly filled 5f shell has several states in r²SCAN, and a calculation can end in one that is up to 0.1 eV per atom above the lowest, with another gap and another ranking of the magnetic orders.", "The moments on plutonium are the spins alone, without the orbital moment, which opposes the spin and is usually as large or larger. The real moments on plutonium, and their order, may be quite different, or they may vanish. With five 5f electrons plutonium's real moment is about 1 μB at most, and with six it is zero, so a larger spin here doesn't mean a larger real moment.", "r²SCAN puts the filled 5f levels of plutonium too high and the empty ones too low, so the real gap may be much wider than r²SCAN's."], "caution": "Some of these results are doubtful; see the notes after them.", "values": {"magnetic_order": "ferromagnetic", "kind_of_order_is_decided_in_this_method": false, "net_moment_μB_per_formula_unit": 13.0, "magnetisation_T": 0.46, "site_moments_μB": {"Mn": 4.29, "Pu": 4.34, "Se1": -0.11, "Se2": -0.1}, "list_of_orders": [{"order": "parallel spins", "energy_meV_per_magnetic_atom": 0}, {"order": "spins opposed in none of the Mn–Pu pairs at 4.09 Å, none of the Pu–Pu pairs at 4.10 Å and half at 7.92 Å", "energy_meV_per_magnetic_atom": 0.2}, {"order": "spins opposed in none of the Mn–Pu pairs at 4.09 Å, none of the Pu–Pu pairs at 4.10 Å and all at 7.92 Å", "energy_meV_per_magnetic_atom": 29}, {"order": "spins opposed in all of the Mn–Pu pairs at 4.09 Å, 2/3 of the Pu–Pu pairs at 4.10 Å and none at 7.92 Å", "energy_meV_per_magnetic_atom": 38}, {"order": "Mn opposed to Pu (spins opposed in all of the Mn–Pu pairs at 4.09 Å, none of the Pu–Pu pairs at 4.10 Å and none at 7.92 Å)", "energy_meV_per_magnetic_atom": 78}]}, "structure": {"cell": {"a": 7.048, "b": 12.135, "c": 8.026, "beta": 107.06}, "sites": [["K", "4g", 0, 0.1679, 0], ["Mn", "2c", 0, 0, 0.5], ["Pu", "4h", 0, 0.3332, 0.5], ["Se", "4i", 0.2523, 0, 0.3036], ["Se", "8j", 0.2293, 0.1612, 0.6997]], "relaxed_in": "r²SCAN+rVV10", "starting_structure": "a calculated one from the Alexandria database"}, "ground_state": {"method": "r²SCAN+rVV10", "program": "dft", "energy_above_hull_meV_per_atom": 63}, "notes_on_the_results": {"notes": ["By their coarse meshes of k-points, the list's energies can be several meV off.", "The magnetic order is undecided, since the lowest states are too close to rank with confidence. One of them has opposed spins and no net moment, and the values are for another.", "This is the lowest state found from 11 collinear starts. The list's distances and energies, per Mn or Pu atom, are from rougher runs with fewer k-points, on the structure to which parallel spins first relaxed. With the two compared states relaxed and with the full k-points, the best other state lies 0.2 meV per Mn or Pu atom higher. The best other state turns over less often than the simplest orders do, as with two layers up and two down, or unevenly, as with one spin in four. Against parallel spins, the lowest of the simplest lies at +8.8 meV per Mn or Pu atom with the full k-points. The list leaves out further states, from +38 up.", "Parallel spins gain 8.4 meV per Mn or Pu atom by a distortion that changes the crystal's symmetry, to which an opposed order led, and the comparison allows for that. Much of that gain may come from another filling of the f orbitals, and not from the atoms' moves.", "A distortion to a lower symmetry shifts atoms by up to 0.02 Å, which is averaged out in the structure that is given. Before that averaging, Pu has 6 Se at 2.81 to 2.85 Å.", "A further run with spin–orbit coupling isn't counted, since we couldn't show that it has the same state of the electrons.", "The bands are those of the cell of 44 atoms that gives the energy. It is made of copies or near copies of a smaller one, of 11 atoms, but a fresh run in that ended 2.9 meV per atom higher, with a gap of 0.16 eV on its own k-mesh. Such a difference can come from another state of the electrons, from a slight distortion that is lost, or from the k-mesh.", "A further start on the same structure and k-points, with the DFT code's light search for a lower state, ended at the same energy. That search tries few states, and is no full test of this one's stability, so there may be a lower one, with other bands."]}}